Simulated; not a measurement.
{"formula": "C7H13N3O5", "space_group": "P2_1", "property": "refractive index and optical absorption", "method": {"name": "r²SCAN+rVV10 by independent particles, moved to HSE06's gap, without excitons, local fields, phonons or spin–orbit coupling", "program": "dft", "known_error": "In our tests on three crystals of molecules or rare-gas atoms the refractive index was 6 to 9% too high, partly because their relaxed cells are denser than the measured ones."}, "notes": ["Local fields, which are strong in a molecule or a molecular ion, would lower the index most along its bonds, and can halve the birefringence, though they hardly changed a carbonate's.", "The onsets rest on HSE06's gap, which is too narrow in such crystals, and leave out excitons, which lower a real edge and so take back much of that error, or reverse it. In our two tests, that gap lay 0.3 and 0.4 eV above the measured edge of absorption.", "Coordinates of k are in the reciprocal axes of the conventional cell.", "The remaining notes are on the crystal's structure and ground state.", "In a crystal of molecules, the gap in r²SCAN+rVV10 was typically 35 to 45% narrower than by G₀W₀ in our tests."], "values": {"refractive_index_at_long_wavelengths": 1.63, "electronic_permittivity": 2.64, "refractive_index_at_589_nm": 1.64, "refractive_index_at_589_nm_by_polarisation": {"perpendicular to the ab plane": 1.56, "along b": 1.61, "along a": 1.76}, "birefringence_at_long_wavelengths": 0.177, "birefringence_at_589_nm": 0.194, "abbe_number": 51, "onset_of_direct_absorption_at_1_per_μm_eV": 5.58, "onset_above_band_gap_eV": 0.11, "onset_of_direct_absorption_at_10_per_μm_eV": 6.61, "direct_absorption_at_589_nm_per_μm": 0, "efficiency_of_an_ideal_solar_cell_0.5_μm_thick_by_direct_absorption_percent": 0.0}, "structure": {"cell": {"a": 5.723, "b": 7.717, "c": 10.664, "beta": 101.33}, "sites": [["C", "2a", 0.0029, 0, 0.0955], ["C", "2a", 0.0554, 0.788, 0.6395], ["C", "2a", 0.0939, 0.1205, 0.2062], ["C", "2a", 0.1413, 0.2229, 0.4682], ["C", "2a", 0.1681, 0.0296, 0.7699], ["C", "2a", 0.2903, 0.039, 0.3067], ["C", "2a", 0.3587, 0.1712, 0.4146], ["H", "2a", 0.073, 0.1099, 0.511], ["H", "2a", 0.0605, 0.886, 0.3725], ["H", "2a", 0.0918, 0.3905, 0.8732], ["H", "2a", 0.0936, 0.1498, 0.7971], ["H", "2a", 0.1527, 0.9513, 0.057], ["H", "2a", 0.1634, 0.2391, 0.1702], ["H", "2a", 0.2223, 0.8057, 0.6054], ["H", "2a", 0.2287, 0.9504, 0.8548], ["H", "2a", 0.2779, 0.4466, 0.5346], ["H", "2a", 0.3191, 0.0565, 0.7234], ["H", "2a", 0.3897, 0.6948, 0.4313], ["H", "2a", 0.4247, 0.2874, 0.3731], ["H", "2a", 0.4467, 0.0133, 0.2646], ["O", "2a", 0.0186, 0.4449, 0.3166], ["O", "2a", 0.1081, 0.6619, 0.738], ["O", "2a", 0.1978, 0.3477, 0.5671], ["O", "2a", 0.2193, 0.8766, 0.35], ["O", "2a", 0.4604, 0.6008, 0.4883], ["N", "2a", 0.152, 0.5886, 1.012], ["N", "2a", 0.3411, 0.6474, 0.995], ["N", "2a", 0.479, 0.2105, 0.0049]], "relaxed_in": "r²SCAN+rVV10", "starting_structure": "a measured one from the Crystallography Open Database"}, "ground_state": {"method": "r²SCAN+rVV10", "program": "dft", "energy_above_hull_meV_per_atom": 317, "magnetic_order": "none"}, "notes_on_the_results": {"notes": ["Every transition is moved up by 1.17 eV, which makes the least direct gap 5.49 eV, as in HSE06. That is also its band gap, to within 0.02 eV.", "The transition across r²SCAN+rVV10's least direct gap, at the zone-boundary point k = (0, 0, 0.5), is forbidden or nearly so: its Kane energy 2|p|²/m is under 0.01 eV. The first transition at that point whose mean Kane energy is 1 eV or more lies 1.32 eV higher.", "Some polarisation reaches 1 per μm at 5.57 eV, and at 5.67 eV all of them do, a spread of 0.10 eV. The first polarisation lies nearly perpendicular to the bc plane and the last at 6° from c, 88° apart.", "Up to 12 eV, the mean ε₂, smoothed by 0.1 eV, has peaks of 0.26 at 6.2 eV and 5.1 at 6.9 eV.", "The remaining notes are on the crystal's structure and ground state.", "Its volume ends 6% smaller than in the measured structure from which it began. The calculation leaves out thermal and zero-point expansion."]}, "run_times": {"this_property": ["HSE06 single point with band energies (56 atoms, 18 k-points, bands at 8 k-points): 48 s on 16 vCPUs (AMD EPYC).", "r²SCAN+rVV10 single point with independent-particle optics (56 atoms, 36 k-points, 208 bands, k·p interpolation between the k-points): 35 s on 16 vCPUs (AMD EPYC).", "r²SCAN+rVV10 single point with independent-particle optics (56 atoms, 36 k-points, 1 k-point for the optics, 80 empty bands): 28 s on 16 vCPUs (AMD EPYC).", "Together these used 30 vCPU-minutes."]}}